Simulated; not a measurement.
{"formula": "NiPdTe6", "space_group": "R-3", "property": "relaxed structure and formation energy", "method": {"name": "r²SCAN+rVV10", "program": "dft"}, "notes": ["A learned potential took the relaxation's first steps, and DFT finished it. No distortion of lower symmetry was looked for, except any that an order of spins or orbitals brings, so the crystal may be unstable against one.", "The values with spin–orbit coupling rest on a further run, with no atom moved. All the others leave it out.", "The hull is built from a list of measured and predicted phases of these elements, in the same method. Most of those were relaxed by a learned potential and then loosely by DFT, which in a few left the potential's cell as it was.", "In our tests the cohesive energies of 22 transition metals missed by 0.4 eV per atom on average, and a compound carries its elements' errors in proportion.", "The states at the Fermi level are averaged over about 0.1 eV.", "Our list of phases has no other structure of this formula, so none was compared."], "structure": {"cell": {"a": 6.584, "c": 15.762}, "sites": [["Ni", "3a", 0, 0, 0], ["Pd", "3b", 0, 0, 0.5], ["Te", "18f", 0.0143, 0.3118, 0.7493]], "relaxed_in": "r²SCAN+rVV10", "before_relaxation": {"source": "a calculated one from the Alexandria database", "space_group": "R-3", "cell": {"a": 6.627, "c": 15.901}, "sites": [["Ni", "3a", 0, 0, 0], ["Pd", "3b", 0, 0, 0.5], ["Te", "18f", 0.0133, 0.3091, 0.7489]]}}, "values": {"formation_energy_eV_per_atom": -0.125, "energy_above_hull_meV_per_atom": 98, "cohesive_energy_eV_per_atom": 3.17, "band_gap_eV": 0.0, "states_at_fermi_level_per_eV_per_atom": 0.4, "unenhanced_sommerfeld_coefficient_mJ_per_K2_per_mol_of_atoms": 0.94, "density_g_per_cm3": 7.84, "volume_Å3_per_atom": 24.65, "magnetic_order": "none", "formation_energy_with_spin_orbit_eV_per_atom": -0.126, "band_gap_with_spin_orbit_eV": 0.0, "states_at_fermi_level_with_spin_orbit_per_eV_per_atom": 0.4, "dimensions_of_bonding": 3, "is_polar": false, "nearest_neighbours_Å": {"Ni–Te": 2.58, "Pd–Te": 2.71}, "neighbours": {"Ni": "6 Te at 2.58 Å [NiTe₆ octahedron, angles 83 to 97°]", "Pd": "6 Te at 2.71 Å [PdTe₆ octahedron, angles 82 to 98°]", "Te": "1 Ni at 2.58 Å and 1 Pd at 2.71 Å (Ni–Te–Pd 122°)"}, "lowest_mixture_of_other_formulas": [{"formula": "NiTe2", "space_group": "P-3m1", "share_of_atoms": 0.375, "formation_energy_eV_per_atom": -0.245, "structure_is_from": "the Materials Project"}, {"formula": "PdTe2", "space_group": "P-3m1", "share_of_atoms": 0.375, "formation_energy_eV_per_atom": -0.349, "structure_is_from": "the Materials Project"}, {"formula": "Te", "share_of_atoms": 0.25}], "energy_above_that_mixture_meV_per_atom": 98}, "notes_on_the_results": {"notes": ["Through its 6 Te, Ni shares corners with 6 Pd. Through its 6 Te, Pd shares corners with 6 Ni.", "The formation energy is relative to ferromagnetic fcc Ni, fcc Pd (ferromagnetic in r²SCAN+rVV10, unlike the real metal; the moments lower that metal by about 10 meV per Pd atom) and trigonal Te.", "No lower state came from starting with parallel or opposed spins."], "on_the_method": {"known_error": "On compounds with a large volume per atom in our tests, it missed measured formation enthalpies by 0.06 eV per atom and volumes by 1.7% on average. Its competing phases and elements may have used any of our builds. Put on one zero, their energies agreed within 0.13 meV per atom in nine of ten, but about one magnetic run in fifty ended in another state."}}, "run_times": {"relaxation_and_ground_state": ["The learned potential PET-OMat, first guess at the structure, which DFT may not use (8 atoms): 8 s on 4 vCPUs (Intel Xeon).", "r²SCAN+rVV10 single point, 6 runs (8 atoms): from 10 s (162 k-points, light settings) to 21 s (162 k-points, spin-polarised, light settings) on 4 vCPUs (AMD EPYC), summing to 85 s.", "r²SCAN+rVV10 single point, 4 runs: from 8 s (8 atoms, 8×8×8 k-mesh) to 52 s (16 atoms, 108 k-points, spin-polarised, light settings) on 16 vCPUs, summing to 93 s.", "r²SCAN+rVV10 relaxation, 2 runs (8 atoms, 5 steps): 15 s (6×6×6 k-mesh) and 16 s (8×8×8 k-mesh) on 16 vCPUs.", "r²SCAN+rVV10 single point with band energies (8 atoms, 6×6×6 k-mesh, bands at 172 k-points): 12 s on 16 vCPUs (AMD EPYC).", "r²SCAN+rVV10 single point with density of states (8 atoms, 98 k-points, 784-point k-mesh for the density of states): 10 s on 16 vCPUs (AMD EPYC).", "r²SCAN+rVV10+SOC single point with density of states (8 atoms, 98 k-points, 784-point k-mesh for the density of states): 25 s on 16 vCPUs (AMD EPYC).", "Together these used 52 vCPU-minutes."]}}